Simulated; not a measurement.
{"title": "A matched pair for the selective deposition of HfO₂: HfCl₄, with BuSH as the inhibitor, on Cu(111) and on methylated SiO₂", "precursor": "HfCl₄ [hafnium tetrachloride]", "inhibitor": "BuSH [butanethiol]", "co-reactant": "H₂O [water]", "series": ["Selective deposition: HfCl₄ [hafnium tetrachloride], after BuSH [butanethiol], on two surfaces. The first is bare Cu(111), and the second is each member in turn"], "method": "Plane-wave PAW DFT, on periodic slabs. Learned potentials quenched any glass and proposed the poses and paths, and r²SCAN+rVV10 refined the lowest, so it gives the structures, bond lengths and charges. The other functionals' energies are single points on those structures, with hybrids only where the slab has a gap. A lower pose or path may exist, and only a few sorts of first reaction were searched. On a layer those were up to three sorts at what is left of the surface, and one attack on the inhibitor.", "known_errors": "Such calculations failed our test of whether they predict a measured selectivity. A kinetic rule, which we fixed beforehand, turned their energies into a call of growth on one surface, on the other, or with no selectivity. It was right for 22 of 50 published cases (44%), where always saying “no selectivity” is right for 25. Of the 25 selective cases it got 6 and had 3 backwards, and it called 9 of the other 25 selective. Where all the functionals agreed it was right for 19 of 38. On 24 further cases it got 11, as does that same guess. This tests the slabs, the energies and that rule together, and says nothing of any one energy's accuracy. The simpler comparisons of rates that are given here weren't tested themselves, and neither they nor the methods' agreement should be read as a forecast of whether or where a film grows. Each surface is one small, ideal patch, which is taken to stay as it is. A rate is that of the most reactive site that was found, however scarce, so a face with few such sites can seem as reactive as one with many. Steps, grain boundaries, dirt, later reactions, the precursor's decomposition in the gas and the growth of nuclei are left out, so a ratio of first steps' rates isn't a film's selectivity. This method's transition states missed our check against measurements: r²SCAN+rVV10 put 18 of 19, mostly of small molecules on silicon and metals, lower against the gas than experiments do, and was off by 0.38 eV on average (76% of their mean size, or 3.7 decades in a rate at 250 °C), and rev-vdW-DF2 by 0.30 eV (59%). A second check judged r²SCAN+rVV10's mean errors by pass marks that we fixed beforehand. Its measurements are mostly of small molecules, and its desorptions mostly of weakly bound ones, near 200 K. The 55 free-energy barriers to desorption from metals were 22% off, mostly too high, which passes, but is no better than guessing one value for all (rev-vdW-DF2 was 30% off, mostly too low, and misses). Without Au and Ag r²SCAN+rVV10's error is 32%, which would miss. The 31 on bare oxides and graphite were 18% off, which passes (rev-vdW-DF2 was 29% off, and misses). The 20 prefactors of desorption were 1.5 decades off, mostly too high, which only just passes, but is no better than guessing one value for all. The 16 free-energy barriers to a first reaction on metals were 26% off, mostly too low, which misses (rev-vdW-DF2 was 26% off, mostly too low, and misses). The 14 free-energy barriers to a layer's decomposition on metals were 51% off, mostly too high, which misses, and is no better than guessing one value for all (rev-vdW-DF2 was 50% off, and misses). The worst was four times too high, in a perfect layer that left its fragments no free site, and 3 more layers gave no value. The 10 chances that a precursor reacts at a collision were 4.2 decades off, too high in 8, which misses, and is no better than guessing one value for all (rev-vdW-DF2 was 4.0 decades off, too high in 8, and misses). About half of those references are our estimates from the dose that saturates a face, whereas the calculation is for its best site. The 12 chances that H₂ or CH₄ reacts at a collision with a metal were 1.6 decades off, too high in 12, which passes (rev-vdW-DF2 was 1.0 decades off, too high in 10, and passes). The 43 full layers' densities were 27% off, which misses. On metals the outcome was right for 42 of 43 molecules that react on heating, and 18 of 27 that leave whole, which misses. Another 5 of its slowest cases hadn't ended. No rate was checked for a precursor of Mo, Ru or Hf, on a native oxide, or for any precursor on a layer. The methylated SiO₂ slab may not be in its lowest form. ", "definitions": "Energies are electronic ones, in eV, with no zero-point term. A binding energy, a top and a reaction energy count from the surface and the molecule apart, and are negative where they lie lower. A reaction's top is its highest saddle, or what stands in for one, and its products may lie higher still. Its barrier is that top above the whole molecule's bound state, as it's given. No barrier was searched between that state and the gas or a path's start, so the desorption barrier is taken as the binding's size. A reaction's values are those of the site where its path was followed, and its product may lie lower at another. A table of the fastest reaction's rates takes each method's own fastest at each temperature. But on a layer each reaction's way in from the gas was followed too, and gives the top where it's the harder step. A layer's loss counts from the intact layer, with any co-reactant apart. It's that of one of the better-held molecules, so a weaker one may go sooner, and the last ones later. A method that has no value for it is given r²SCAN+rVV10's in the fates. Those and the uptakes are a freshly dosed layer's, before any co-reactant. A star marks what is bound to the surface, and ·H a molecule or ligand that has taken up a hydrogen.", "rates": {"about": "Rates are by transition-state theory, from each named method's energies on r²SCAN+rVV10's structures, with a value for each temperature. The spread is the range of the methods' logarithms. rev-vdW-DF2 and optB88-vdW are close kin, so their agreement shows little. Gases are ideal, with their translation, rigid rotation, symmetry number and spin. Calculated vibrations are r²SCAN+rVV10's harmonic ones, of the whole molecule and of the surface's light atoms that it engages. A small imaginary one counts as real, and any under 50 cm⁻¹ is raised to that. Vibrations from the clean face are r²SCAN+rVV10's harmonic ones for the same sort of state without the inhibitor, so they leave out any entropy that crowding takes. Estimated vibrations come from a rule of ours, which turns a gas's rigid motions into soft vibrations and is fitted to calculated ones, so their prefactors are only typical ones. On 919 calculated states, most of them outside that fit, it misses the free energy's thermal part by 12% on average (about 13-fold in a rate at 280 °C), and by far more with bulky ligands, so it's shifted to match a like calculated state where there is one. Every site is taken to cover 0.2 nm², to match the calculated one, to ignore its neighbours and to trap each molecule that strikes it while it's empty. Desorption follows from that by detailed balance. “At once” marks a constant over kT/h, about 10¹³ s⁻¹, where this theory fails and no spread is given. A reaction's rate is how fast an unreacted site is converted for good, if that were its only reaction. A product can fall back until its by-product leaves, or until a further step uses it up, which is assumed to take a second. Only the time that a site spends unreacted is counted, so a rate can exceed that step's. A layer's group that leaves as a molecule counts as lost only once it's in the gas. An H atom that splits off an arriving molecule on a metal is assumed not to return. The rate includes the wait for a molecule, so it can't exceed the collisions, and methods that all reach that limit may still differ on the barrier. Tunnelling, other conformers and a weakly bound molecule's free gliding are left out, so the spread isn't the whole error. These are single steps on an ideal face, and not rates of growth.", "celsius": [150, 250, 350], "pressures_Pa": {"precursor": 10, "inhibitor": 100, "co-reactant": 100}}, "surfaces": {"Cu(111)": {"is": "bare Cu(111)", "work_function_eV": {"r²SCAN+rVV10": 4.93}}, "methylated SiO₂": {"is": "amorphous SiO₂ with 4.1 Si–CH₃ per nm²", "note": "This is one patch of 1.5 nm² of one glass, whose sites differ from each other and from other patches'. It has strained small rings, and hollows about 5 Å deep. Its CH₃ are crowded, so taking one off can also release strain.", "slab's_band_edges_from_the_vacuum_eV": {"r²SCAN+rVV10": {"highest_filled": -7.25, "lowest_empty": -1.11}, "HSE06-D3(BJ)": {"highest_filled": -7.93, "lowest_empty": -0.94}}}}, "precursor_on_the_clean_surfaces": {"Cu(111)": {"cell": "0.88 nm², 64 atoms before the gas, 4×4 k-points and 510 eV", "whole_molecule": {"held_by": "4 bonds between its Hf and the face's Cu and 3 bonds between its Cl and the face's Cu", "shortest_distances_Å": {"its Hf to the face's Cu": 2.51, "its Cl to the face's Cu": 2.43}, "its_most_stretched_bond": "Hf–Cl, by 8%", "bader_charge_of_the_bound_molecule_e": -0.3, "binding_energy_eV": {"r²SCAN+rVV10": -1.24, "rev-vdW-DF2": -0.72, "optB88-vdW": -0.78, "spread": "0.52 eV (42%)"}, "vibrations": "calculated", "desorption": {"log10_prefactor_per_second_at_250_C": 16.5, "log10_rate_constant_per_second": {"r²SCAN+rVV10": [3.0, 5.6, 7.4], "rev-vdW-DF2": [9.2, 10.6, 11.6], "optB88-vdW": [8.5, 10.1, 11.1], "spread": [6.2, 5.0, 4.2]}}}, "fastest_reaction_by_r²SCAN+rVV10_at_250_C": {"equation": "HfCl₄ → HfCl₃* + Cl*", "doubts": ["Some of these results are doubtful; see the notes after them."], "sort": "scission of its Hf–Cl bond", "lengths_at_its_top_Å": {"Hf–Cl, parting": 2.95}, "bader_charge_of_the_gas's_atoms_at_its_end_e": -0.21, "reaction_energy_eV": {"r²SCAN+rVV10": -1.19, "rev-vdW-DF2": -0.71, "optB88-vdW": -0.77, "spread": "0.48 eV (40%)"}, "vibrations": "calculated", "log10_prefactor_per_second_at_250_C": 12.8, "notes_on_the_results": {"doubts": ["By r²SCAN+rVV10 at 250 °C its product mostly falls back, so its rate rests on the assumed further step, and would be higher if that is quicker, as when its parts move apart on the metal or one of them desorbs."]}}}, "methylated SiO₂": {"cell": "1.45 nm², 113 atoms before the gas, 1×1 k-points and 540 eV", "whole_molecule": {"held_by": "2 bonds between its Hf and the face's O", "shortest_distances_Å": {"its Hf to the face's O": 2.35}, "its_most_stretched_bond": "Hf–Cl, by 4%", "bader_charge_of_the_bound_molecule_e": -0.07, "binding_energy_eV": {"r²SCAN+rVV10": -0.93, "rev-vdW-DF2": -0.76, "optB88-vdW": -0.99, "HSE06-D3(BJ)": -1.05, "ωB97M-V": -1.07, "spread": "0.31 eV (33%)"}, "vibrations": "calculated", "desorption": {"log10_prefactor_per_second_at_250_C": 16.8, "log10_rate_constant_per_second": {"r²SCAN+rVV10": [6.9, 8.8, 10.1], "rev-vdW-DF2": [9.0, 10.5, 11.5], "optB88-vdW": [6.3, 8.3, 9.6], "HSE06-D3(BJ)": [5.5, 7.7, 9.1], "ωB97M-V": [5.2, 7.4, 8.9], "spread": [3.8, 3.1, 2.6]}}}, "fastest_reaction_by_r²SCAN+rVV10_at_250_C": {"equation": "HfCl₄ → HfCl₃* + Cl*, opening one of the face's Si–O bonds", "doubts": ["Some of these results are doubtful; see the notes after them."], "sort": "scission of its Hf–Cl bond", "lengths_at_its_top_Å": {"Hf–Cl, parting": 2.56, "O–Si, parting": 2.18, "Hf–O, forming": 2.09, "Cl–Si, forming": 2.31}, "bader_charge_of_the_gas's_atoms_at_its_end_e": -0.18, "reaction_energy_eV": {"r²SCAN+rVV10": -1.33, "rev-vdW-DF2": -1.31, "optB88-vdW": -1.54, "HSE06-D3(BJ)": -1.53, "ωB97M-V": -1.42, "spread": "0.23 eV (17%)"}, "vibrations": "calculated and estimated", "log10_prefactor_per_second_at_250_C": 13.2, "notes_on_the_results": {"doubts": ["Its top has no imaginary vibration among the atoms that were moved, so it's very flat, or needs more of the face to move."]}}, "other_reactions": [{"equation": "HfCl₄ → HfCl₃* + Cl*", "doubts": ["Some of these results are doubtful; see the notes after them."], "r²SCAN+rVV10": {"reaction_energy_eV": -1.33}, "notes_on_the_results": {"doubts": ["Its top has no imaginary vibration among the atoms that were moved, so it's very flat, or needs more of the face to move."]}}]}}, "inhibitor_on_the_clean_surfaces": {"Cu(111)": {"cell": "0.88 nm², 64 atoms before the gas, 4×4 k-points and 510 eV", "whole_molecule": {"held_by": "1 bond between its S and the face's Cu", "shortest_distances_Å": {"its S to the face's Cu": 2.34}, "bader_charge_of_the_bound_molecule_e": 0.05, "binding_energy_eV": {"r²SCAN+rVV10": -1.14, "rev-vdW-DF2": -0.9, "optB88-vdW": -1.0, "spread": "0.24 eV (21%)"}, "vibrations": "calculated", "desorption": {"log10_prefactor_per_second_at_250_C": 17.3, "log10_rate_constant_per_second": {"r²SCAN+rVV10": [4.6, 7.0, 8.7], "rev-vdW-DF2": [7.4, 9.3, 10.6], "optB88-vdW": [6.3, 8.4, 9.9], "spread": [2.8, 2.3, 1.9]}}}, "fastest_reaction_by_r²SCAN+rVV10_at_250_C": {"equation": "BuSH → SBu* + H*, by S–H scission", "doubts": ["Some of these results are doubtful; see the notes after them."], "sort": "scission of its S–H bond", "lengths_at_its_top_Å": {"S–H, parting": 1.67}, "bader_charge_of_the_gas's_atoms_at_its_end_e": -0.68, "reaction_energy_eV": {"r²SCAN+rVV10": -1.89, "rev-vdW-DF2": -1.42, "optB88-vdW": -1.44, "spread": "0.47 eV (25%)"}, "vibrations": "calculated", "log10_prefactor_per_second_at_250_C": 13.1, "notes_on_the_results": {"doubts": ["Its reaction energy is that of a lower form of the product, to which no way was calculated."]}}, "other_reactions": [{"equation": "BuSH → SH* + C₄H₉*", "doubts": ["Some of these results are doubtful; see the notes after them."], "r²SCAN+rVV10": {"reaction_energy_eV": -1.34}, "notes_on_the_results": {"doubts": ["At 250 °C its product mostly falls back.", "Its reaction energy is that of a lower form of the product, to which no way was calculated."]}}]}, "methylated SiO₂": {"cell": "1.45 nm², 113 atoms before the gas, 1×1 k-points and 540 eV", "whole_molecule": {"held_by": "no bond or hydrogen bond, going by distances", "shortest_distances_Å": {"its H to the face's H": 2.11}, "bader_charge_of_the_bound_molecule_e": 0.03, "binding_energy_eV": {"r²SCAN+rVV10": -0.58, "rev-vdW-DF2": -0.56, "optB88-vdW": -0.81, "HSE06-D3(BJ)": -0.71, "ωB97M-V": -0.66, "spread": "0.25 eV (43%)"}, "vibrations": "calculated", "desorption": {"log10_prefactor_per_second_at_250_C": 16.8, "log10_rate_constant_per_second": {"r²SCAN+rVV10": [11.3, 12.3, 13.0], "rev-vdW-DF2": [11.4, 12.5, "at once"], "optB88-vdW": [8.6, 10.1, 11.2], "HSE06-D3(BJ)": [9.6, 11.0, 11.9], "ωB97M-V": [10.3, 11.6, 12.4], "spread": [2.8, 2.4, null]}}}, "fastest_reaction_by_r²SCAN+rVV10_at_250_C": {"equation": "BuSH → SBu* + H*, by S–H scission, opening one of the face's Si–O bonds", "doubts": ["Some of these results are doubtful; see the notes after them."], "sort": "scission of its S–H bond", "lengths_at_its_top_Å": {"S–H, parting": 1.6, "O–Si, parting": 1.84, "H–O, forming": 1.23, "S–Si, forming": 2.35}, "bader_charge_of_the_gas's_atoms_at_its_end_e": -0.02, "reaction_energy_eV": {"r²SCAN+rVV10": -0.23, "rev-vdW-DF2": -0.04, "optB88-vdW": -0.27, "HSE06-D3(BJ)": -0.38, "ωB97M-V": -0.26, "spread": "0.34 eV (148%)"}, "vibrations": "calculated", "log10_prefactor_per_second_at_250_C": 11.6, "notes_on_the_results": {"doubts": ["By r²SCAN+rVV10 at 250 °C its product mostly falls back, so its rate rests on the assumed further step, and would be higher if that is quicker."]}}}}, "inhibitor_layers": {"Cu(111)": {"form": "a layer of C₄H₉S from BuSH, held by S–Cu bonds (BuSH → C₄H₉S* + ½ H₂)", "molecules_in_the_cell": 9, "molecules_per_nm2": 6.1, "height_Å": 7.9, "bonds_to_the_face": {"S–Cu": {"for_each_molecule": 3.0, "mean_Å": 2.31}}, "share_of_the_face_hidden_from_above": 0.97, "widest_opening_from_above_Å": 0.4, "widest_opening_with_one_missing_Å": 2.2, "energy_of_adding_the_first_eV": {"r²SCAN+rVV10": -1.59, "rev-vdW-DF2": -1.2, "optB88-vdW": -1.23, "spread": "0.39 eV (25%)"}, "loss_by_heat": {"equation": "C₄H₉S* → C₄H₉* + S*", "doubts": ["Some of these results are doubtful; see the notes after them."], "reaction_energy_eV": {"r²SCAN+rVV10": 1.39, "rev-vdW-DF2": 1.29, "optB88-vdW": 1.25, "spread": "0.14 eV (10%)"}, "vibrations": "calculated and estimated", "log10_rate_of_crossing_its_top_per_molecule_per_second": {"r²SCAN+rVV10": [-5.1, -1.6, 0.7], "rev-vdW-DF2": [-3.7, -0.5, 1.7], "optB88-vdW": [-3.4, -0.3, 1.9], "spread": [1.7, 1.3, 1.2]}, "notes_on_the_results": {"doubts": ["By r²SCAN+rVV10 at 250 °C its product mostly falls back, so its rate of crossing is an upper limit on its decomposing by this path.", "In C₄H₉S* → C₄H₉* + S* nothing was followed to the gas. Its products lie where the path ended, which may be far above their lowest places. So the molecule may decompose nearly as fast as it crosses that top."]}}, "loss_by_H₂O": {"equation": "C₄H₉S* + H₂O → BuSH + OH*", "doubts": ["Some of these results are doubtful; see the notes after them."], "reaction_energy_with_the_by_product_in_the_gas_eV": {"r²SCAN+rVV10": 1.75, "rev-vdW-DF2": 1.65, "optB88-vdW": 1.76, "spread": "0.11 eV (6%)"}, "the_same_with_the_product_settled_to_a_lower_form_which_the_rates_do_not_use_eV": {"r²SCAN+rVV10": 1.51, "rev-vdW-DF2": 1.42, "optB88-vdW": 1.52, "spread": "0.10 eV (7%)"}, "vibrations": "calculated", "notes_on_the_results": {"doubts": ["A stretch of its way has no located saddle, and a higher one may lie there.", "This is of H₂O's binding. No bound state of the whole molecule was found."]}}}, "methylated SiO₂": {"no_layer": "No layer was built, since by r²SCAN+rVV10 the whole molecule leaves within a second even at 100 °C, and no reaction that was found would leave a lasting product within an hour at 1 kPa and up to 400 °C."}}, "precursor_on_a_full_layer": {"Cu(111)": {"note": "These take the layer as given, though r²SCAN+rVV10 doesn't show it to stay at 350 °C.", "cell": "1.48 nm², with 234 atoms in the slab and its layer, 2×2 k-points and a cutoff of 510 eV", "whole_molecule": {"held_by": "no bond or hydrogen bond, going by distances", "shortest_distances_Å": {"its Hf to an inhibitor's H": 2.91}, "height_of_its_Hf_above_the_undisturbed_layer's_highest_heavy_atom_Å": 3.7, "bader_charge_of_the_bound_molecule_e": -0.02, "binding_energy_eV": {"r²SCAN+rVV10": -0.3, "rev-vdW-DF2": -0.29, "optB88-vdW": -0.44, "spread": "0.15 eV (50%)"}, "vibrations": "estimated", "desorption": {"log10_rate_constant_per_second": {"r²SCAN+rVV10": ["at once", "at once", "at once"], "rev-vdW-DF2": ["at once", "at once", "at once"], "optB88-vdW": [12.5, "at once", "at once"]}}}, "fastest_reaction_by_r²SCAN+rVV10_at_250_C": {"equation": "HfCl₄ → HfCl₃* + Cl*", "doubts": ["Its way in between the inhibitors wasn't followed all the way from the gas, and may have a higher point.", "Some of these results are doubtful; see the notes after them."], "sort": "scission of its Hf–Cl bond", "lengths_at_its_top_Å": {"Hf–Cl, parting": 3.44}, "vibrations": "from the clean face and estimated", "log10_prefactor_per_second_at_250_C": 12.7, "notes_on_the_results": {"doubts": ["Its product is a neutral HfC₄H₉SCl₃ with no bond to the face or the layer, which could desorb. That wasn't calculated, so its rate isn't that of anything's staying, and leaves out any escape before that product falls back.", "The search moved inhibitors by up to 2.3 Å across the face, and the energies include that. No barrier to those moves was calculated, so the layer may block more than this shows.", "Other bonds changed too, or an inhibitor was pushed up, and the energies include that."]}}}}, "precursor_on_a_layer_with_one_molecule_missing": {"Cu(111)": {"note": "These take the layer as given, though r²SCAN+rVV10 doesn't show it to stay at 350 °C.", "cell": "1.48 nm², with 220 atoms in the slab and its layer, 2×2 k-points and a cutoff of 510 eV", "not_searched": ["The products of scission of its Hf–Cl bond didn't keep their bonds as DFT relaxed them."], "whole_molecule": {"held_by": "no bond or hydrogen bond, going by distances", "shortest_distances_Å": {"its Hf to an inhibitor's H": 3.04}, "height_of_its_Hf_above_the_undisturbed_layer's_highest_heavy_atom_Å": 1.5, "bader_charge_of_the_bound_molecule_e": 0.01, "binding_energy_eV": {"r²SCAN+rVV10": -0.52, "rev-vdW-DF2": -0.45, "optB88-vdW": -0.69, "spread": "0.24 eV (46%)"}, "vibrations": "estimated", "desorption": {"log10_prefactor_per_second_at_250_C": 16.5, "log10_rate_constant_per_second": {"r²SCAN+rVV10": [11.6, 12.6, "at once"], "rev-vdW-DF2": [12.4, "at once", "at once"], "optB88-vdW": [9.6, 10.9, 11.8], "spread": [2.8, null, null]}}}}}, "comparison": {"about": "These are calculated steps on ideal slabs, and no forecast of whether or where a film grows, even where the methods agree. A rule that we built on such steps called 22 of 50 published cases of selective deposition rightly (44%), where always saying “no selectivity” gets 25. What follows comes from the same states as the rates above. The precursor's uptake is how often an empty site gains it for at least a second. Where the bound molecule stays that long, every collision is assumed to count, less any that a calculated saddle before that state turns back. Otherwise it's the collisions times the chance of its likeliest reaction that leaves its central atom there. It has a range where a product can fall back or carry that atom off, or where the whole molecule, if it ignored its neighbours, would fill most sites but leaves within a second, as the further step that uses that state up takes a second or no time. Where r²SCAN+rVV10 has a by-product leave within that second, its calculated exit is the further step, and gives no range. By our own criterion the inhibitor stays where a lone molecule takes the layer's form within 100 s at 100 Pa, and then can't return to the gas within a second. A form that loses an H to a metal, or an acidic one to a bare metallic nitride's N or a metal's adsorbed O (whose hop to the metal is assumed), stays instead unless it's over 0.2 eV uphill in free energy, with that H adsorbed or gone as H₂ at 0.1 Pa, and always where we lack the H's energy. The layer is then taken to be complete, unless heat removes one of its molecules, or takes one over the top of a scission on a metal (other than a β hydrogen's), within a second, which may only thin it, and the precursor then has no rate. Nor has it where a form that wouldn't last crosses such a top, or loses one of two fragments other than H, sooner than it returns to the gas. Otherwise, where no form stays the surface is taken to be clean, though a few molecules may still break there, and where only another form does, whose layer wasn't calculated, the precursor has no rate. A layer is full by our own cut-off on what a further molecule gains, and a missing molecule's site is as it was before the inhibitor came. Further bonds, cross-links and reactions of a molecule's leftover ligands are left out, and only a few sorts of loss were searched. A form that has given off a by-product is assumed not to return, though on a hydroxylated oxide it might, by taking a neighbouring OH's proton.", "the_inhibitor's_fate": {"Cu(111)": {"r²SCAN+rVV10": ["stays", "stays", "may decompose"], "rev-vdW-DF2": ["stays", "stays", "may decompose"], "optB88-vdW": ["stays", "stays", "thins or decomposes"]}, "methylated SiO₂": {"r²SCAN+rVV10": ["doesn't stay", "doesn't stay", "doesn't stay"], "rev-vdW-DF2": ["doesn't stay", "doesn't stay", "doesn't stay"], "optB88-vdW": ["doesn't stay", "doesn't stay", "doesn't stay"], "HSE06-D3(BJ)": ["doesn't stay", "doesn't stay", "doesn't stay"], "ωB97M-V": ["doesn't stay", "doesn't stay", "doesn't stay"]}}, "log10_of_the_precursor's_uptake_on_Cu(111)_over_that_on_methylated SiO₂": {"without the inhibitor": {"r²SCAN+rVV10": ["14.1 to 17.1", "9.0 to 14.5", "5.6 to 12.8"], "rev-vdW-DF2": ["8.6 to 17.4", "4.6 to 14.8", "1.9 to 12.9"], "optB88-vdW": ["7.5 to 15.5", "3.7 to 13.3", "1.1 to 11.7"], "spread": [6.6, 5.3, 4.5]}}, "at_250_C": {"the inhibitor": "By r²SCAN+rVV10, on Cu(111) the inhibitor stays, and on methylated SiO₂ it doesn't stay. On Cu(111) heat breaks up a better-held molecule of the layer in very roughly 10^2 s (C₄H₉S* → C₄H₉* + S*, +1.4 eV), though its fragments lie so high, where its path ended, that they would nearly always rejoin. What that leaves can differ from the calculated gap.", "without the inhibitor": "By r²SCAN+rVV10, on Cu(111) the precursor is taken up by reacting (HfCl₄ → HfCl₃* + Cl*), at about 10^-1 s⁻¹, or at about 10^4 s⁻¹ if that product, which can fall back, is used up at once. On methylated SiO₂ the precursor is taken up by reacting (HfCl₄ → HfCl₃* + Cl*, opening one of the face's Si–O bonds), at under 10^-10 s⁻¹. Its calculated uptake is at least tenfold faster on Cu(111) by all 3 methods."}}, "run_times": {"about": "Measured hours of all the calculations that this pair draws on, most of which other records share. A card is a GPU.", "programs": ["dft", "dft", "PET-MAD-S 1.6.0", "dft-python", "simple-dftd3 1.7"], "r²SCAN+rVV10": {"core_hours": 1067.85}, "rev-vdW-DF2": {"core_hours": 173.4}, "optB88-vdW": {"core_hours": 179.49}, "HSE06-D3(BJ)": {"core_hours": 13.99, "card_hours": 0.01}, "ωB97M-V": {"core_hours": 39.23, "card_hours": 0.02}, "searches, and other runs": {"core_hours": 817.8, "card_hours": 0.16}}}